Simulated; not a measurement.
{"formula": "CrPt3", "space_group": "Pm-3m", "property": "relaxed structure and ground state", "method": {"name": "r²SCAN", "program": "VASP 6.6.1", "in_general": "The crystal is relaxed with density functional theory in VASP, a plane-wave PAW code, using r²SCAN, a meta-GGA functional, with spin. DFT starts from a learned potential's guess (PET-MAD or PET-OMat) where that lies near the starting structure, and from the starting structure too where the guess goes far. A few collinear magnetic orders are tried wherever a moment survives, and the relaxation keeps the starting symmetry unless such an order lowers it. All this is at 0 K, for perfectly ordered crystals, without zero-point energy, spin–orbit coupling, a Hubbard U or long-range dispersion forces. VASP gives the energies, forces and stresses, and our own optimiser moves the atoms and the cell, with the stress corrected for the finite cutoff.", "caveats": ["In our tests r²SCAN made most magnetic metals' net moments too large, a few by over half. A weak moment can be several times too large, and even a large one may not be real.", "r²SCAN puts the magnetic metals Cr, Fe and Co too low in energy beside many of their compounds, so one that has been made can seem unstable, most of all where that element is among its competing phases. In our tests, the formation energies of CoSb, Co₂P, Zr₂Co, HfCo₂, FeGe, FeSi and Cr₃Si lay about 0.1 to 0.2 eV per atom above measured ones, but those of Pt's alloys with Cr or Fe (CrPt₃, FePt, FePt₃ and Fe₃Pt) lay about as far below."]}, "notes": ["r²SCAN puts the magnetic metals Cr, Fe and Co too low in energy beside many of their compounds, so one that has been made can seem unstable, most of all where that element is among its competing phases. In our tests, the formation energies of CoSb, Co₂P, Zr₂Co, HfCo₂, FeGe, FeSi and Cr₃Si lay about 0.1 to 0.2 eV per atom above measured ones, but those of Pt's alloys with Cr or Fe (CrPt₃, FePt, FePt₃ and Fe₃Pt) lay about as far below.", "In our tests r²SCAN made most magnetic metals' net moments too large, a few by over half. A weak moment can be several times too large, and even a large one may not be real."], "caution": "Some of these results are doubtful; see the notes after them.", "values": {"volume_Å3_per_atom": 14.9, "density_g_per_cm3": 17.75, "formation_energy_eV_per_atom": -0.339, "cohesive_energy_eV_per_atom": 5.45, "band_gap_eV": 0.0, "magnetic_order": "antiferromagnetic", "net_spin_moment_μB_per_formula_unit": 0.0, "largest_atomic_spin_moment_μB": 3.25}, "structure": {"cell": {"a": 3.906}, "sites": [["Cr", "1a", 0, 0, 0], ["Pt", "3c", 0, 0.5, 0.5]], "relaxed_in": "r²SCAN", "starting_structure": "a measured one from the Crystallography Open Database", "before_relaxation": {"space_group": "Pm-3m", "cell": {"a": 3.873}, "sites": [["Cr", "1a", 0, 0, 0], ["Pt", "3c", 0, 0.5, 0.5]]}}, "measured": ["Measured at an unlisted temperature: a = 3.873 Å (Bronger and Klemm, Zeitschrift für anorganische und allgemeine Chemie 319, 58, 1962; COD 1524103). The relaxed volume is 2.6% larger."], "notes_on_the_results": {"notes": ["Relaxed CrPt₃: space group Pm-3m, 4 atoms in the primitive cell, 14.90 Å³ per atom, 17.75 g/cm³", "Neighbours: Cr has 12 Pt at 2.76 Å [cuboctahedron]. Pt has 4 Cr at 2.76 Å and 8 Pt at 2.76 Å [cuboctahedron]. The shortest Cr–Cr distance is 3.91 Å.", "Formation energy: −0.339 eV per atom, from antiferromagnetic bcc Cr (space group Im-3m) and fcc Pt (space group Fm-3m).", "Cohesive energy: 5.45 eV per atom, from free atoms. The elements' own are Cr 3.47, Pt 5.65. These all leave out spin–orbit coupling, which usually lowers a free atom's energy more than a bound one's, and so would probably lower the crystal's cohesive energy by up to about 0.40 eV per atom.", "Magnetism: antiferromagnetic, with no net moment. Spins are opposed in all of the Cr–Cr pairs at 3.91 Å and in none at 5.52 Å. The spins form alternating (111) layers, 2.3 Å apart. The moments within atomic spheres, whose radii are about 0.4 of each atom's shortest bond and so grow with it, are Cr ±3.25 μB.", "This is the lowest state found from five collinear starts. On the structure relaxed from parallel spins, rougher runs with fewer k-points give the states these energies in meV per Cr, by the share of Cr–Cr pairs that are opposed: 1/6 at 3.90 Å, −6.2; parallel, 0; this order (all at 3.90 Å), +49; 1/3 at 3.90 Å, +111. With each relaxed and with the full k-points, this state lies 12.0 meV per Cr below parallel spins. The order that is lowest in the list ends 9.6 meV per Cr above this one. The list leaves out further states, from +137 up.", "By our own fit to the orders' energies, the couplings compete. So a non-collinear order, which this search leaves out, is likely to be lower.", "Band gap (r²SCAN): none, so it is a metal. The density of states at the Fermi level, averaged over about 0.1 eV, is 1.27 per eV per atom."]}, "run_times": {"this_calculation": ["VASP, r²SCAN single point, 8 runs (spin-polarised): from 40 s (4 atoms, 5×5×5 k-mesh, light settings) to 5.5 min (8 atoms, 7×7×7 k-mesh) on 4 vCPUs (AMD EPYC), summing to 23 min.", "VASP, r²SCAN single point, 2 runs (16 atoms, spin-polarised): 9.7 min (128 k-points, light settings) and 19 min (512 k-points) on 16 vCPUs (AMD EPYC).", "The learned potential PET-OMat, finite-difference Hessian to precondition DFT's relaxation, 5 runs: from 7 s (4 atoms) to 8 s (16 atoms) on 4 vCPUs (Intel Xeon), summing to 36 s.", "VASP, r²SCAN relaxation (4 atoms, 500 k-points, spin-polarised, 2 steps): 2.6 min on 4 vCPUs (AMD EPYC).", "VASP, r²SCAN relaxation, 4 runs (spin-polarised): from 99 s (4 atoms, 2,048 k-points, 2 steps) to 16 min (16 atoms, 98 k-points, 3 steps) on 16 vCPUs, summing to 28 min.", "VASP, r²SCAN single point with band energies (8 atoms, 7×7×7 k-mesh, bands at 45 k-points, spin-polarised): 4.2 min on 16 vCPUs (Intel Xeon).", "Together these used 18 vCPU-hours."]}}